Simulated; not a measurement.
{"formula": "La2IrIn8", "space_group": "P4/mmm", "property": "shifts of the vibrations at Γ with pressure", "method": {"name": "harmonic modes at Γ, from force constants by perturbation theory in r²SCAN, in cells with 2% less and more volume, with the shape and atoms relaxed", "program": "The DFT code, with our own scripts for the modes and their slopes", "known_error": "In our only test on a metal, Sb, the slope was nearly twice the measured one, while in 14 insulators without moments, half of 62 measured slopes, all under 10 cm⁻¹ per GPa, were met within 0.4."}, "notes": ["A Grüneisen parameter is −d ln ν/d ln V, and a slope is that times the frequency over the bulk modulus, both at zero pressure and 0 K.", "In our tests, two codes' Grüneisen parameters differed by up to 0.15 for lines above 170 cm⁻¹, and mostly by up to 0.4 for those from 90 to 150, and none under 90 was compared. For a line near 90 cm⁻¹ that pressure softens fast, they were −5.9 and −4.4.", "In our tests on 20 non-magnetic metals in r²SCAN, 1.5 times the k-points along each axis changed the highest line's Grüneisen parameter by 3% or less in 18, and by 10 and 14% in the other two.", "The k-points can move a metal's low modes far: in our tests a denser mesh raised one by half in one metal, and made a large imaginary one real in another.", "The values leave out spin–orbit coupling."], "caution": "Some of these results are doubtful; see the notes after them.", "values": {"highest_mode_slope_cm-1_per_GPa": 3.1, "highest_mode_gruneisen_parameter": 1.17, "least_gruneisen_parameter_of_modes_from_50_cm-1": 1.0, "modes": [{"frequency_cm-1": 51, "symmetry": "Eg", "allowed_in": "Raman", "gruneisen_parameter": 1.5, "slope_cm-1_per_GPa": 1.2, "kinetic_energy_and_motion": "In 84%, La 16%"}, {"frequency_cm-1": 53, "symmetry": "Eu", "allowed_in": "infrared", "gruneisen_parameter": 2.0, "slope_cm-1_per_GPa": 1.6, "kinetic_energy_and_motion": "In 83%, Ir 16%"}, {"frequency_cm-1": 71, "symmetry": "A1g", "allowed_in": "Raman", "gruneisen_parameter": 2.5, "slope_cm-1_per_GPa": 2.6, "kinetic_energy_and_motion": "In 100%"}, {"frequency_cm-1": 73, "symmetry": "A2u", "allowed_in": "infrared", "gruneisen_parameter": 2.6, "slope_cm-1_per_GPa": 2.9, "kinetic_energy_and_motion": "In 86%"}, {"frequency_cm-1": 74, "symmetry": "Eu", "allowed_in": "infrared", "gruneisen_parameter": 2.3, "slope_cm-1_per_GPa": 2.6, "kinetic_energy_and_motion": "In 74%, La 21%"}, {"frequency_cm-1": 78, "symmetry": "Eg", "allowed_in": "Raman", "gruneisen_parameter": 1.7, "slope_cm-1_per_GPa": 2.0, "kinetic_energy_and_motion": "In 79%, La 21%"}, {"frequency_cm-1": 83, "symmetry": "A2u", "allowed_in": "infrared", "gruneisen_parameter": 2.1, "slope_cm-1_per_GPa": 2.6, "kinetic_energy_and_motion": "In 63%, Ir 23%"}, {"frequency_cm-1": 88, "symmetry": "B2u", "allowed_in": "neither Raman nor infrared", "gruneisen_parameter": 2.2, "slope_cm-1_per_GPa": 2.9, "kinetic_energy_and_motion": "In 100%"}, {"frequency_cm-1": 90, "symmetry": "Eu", "allowed_in": "infrared", "gruneisen_parameter": 1.4, "slope_cm-1_per_GPa": 1.8, "kinetic_energy_and_motion": "In 83%, Ir 17%"}, {"frequency_cm-1": 95, "symmetry": "B2u", "allowed_in": "neither Raman nor infrared", "gruneisen_parameter": 2.0, "slope_cm-1_per_GPa": 2.9, "kinetic_energy_and_motion": "In 100%"}, {"frequency_cm-1": 100, "symmetry": "Eu", "allowed_in": "infrared", "gruneisen_parameter": 1.6, "slope_cm-1_per_GPa": 2.4, "kinetic_energy_and_motion": "In 87%"}, {"frequency_cm-1": 109, "symmetry": "A1g", "allowed_in": "Raman", "gruneisen_parameter": 2.1, "slope_cm-1_per_GPa": 3.4, "kinetic_energy_and_motion": "La 90%"}, {"frequency_cm-1": 126, "symmetry": "Eg", "allowed_in": "Raman", "gruneisen_parameter": 1.8, "slope_cm-1_per_GPa": 3.4, "kinetic_energy_and_motion": "In 78%, La 22%"}, {"frequency_cm-1": 127, "symmetry": "A2u", "allowed_in": "infrared", "gruneisen_parameter": 2.1, "slope_cm-1_per_GPa": 4.1, "kinetic_energy_and_motion": "Ir 46%, In 39%, La 15%"}, {"frequency_cm-1": 140, "symmetry": "A2u", "allowed_in": "infrared", "gruneisen_parameter": 2.1, "slope_cm-1_per_GPa": 4.4, "kinetic_energy_and_motion": "In 46%, La 44%"}, {"frequency_cm-1": 141, "symmetry": "Eu", "allowed_in": "infrared", "gruneisen_parameter": 1.9, "slope_cm-1_per_GPa": 4.1, "kinetic_energy_and_motion": "La 44%, In 43%"}, {"frequency_cm-1": 151, "symmetry": "B1g", "allowed_in": "Raman", "gruneisen_parameter": 1.0, "slope_cm-1_per_GPa": 2.2, "kinetic_energy_and_motion": "In 100%"}, {"frequency_cm-1": 155, "symmetry": "Eg", "allowed_in": "Raman", "gruneisen_parameter": 1.9, "slope_cm-1_per_GPa": 4.3, "kinetic_energy_and_motion": "In 59%, La 41%"}, {"frequency_cm-1": 168, "symmetry": "Eu", "allowed_in": "infrared", "gruneisen_parameter": 2.0, "slope_cm-1_per_GPa": 5.0, "kinetic_energy_and_motion": "In 64%, Ir 22%"}, {"frequency_cm-1": 174, "symmetry": "A1g", "allowed_in": "Raman", "gruneisen_parameter": 1.17, "slope_cm-1_per_GPa": 3.1, "kinetic_energy_and_motion": "In 90%"}], "bulk_modulus_GPa": 67, "percent_change_of_axes_for_1_percent_of_volume": {"a": 0.32, "c": 0.36}}, "structure": {"cell": {"a": 4.728, "c": 12.422}, "sites": [["La", "2g", 0, 0, 0.3045], ["Ir", "1a", 0, 0, 0], ["In", "2e", 0, 0.5, 0.5], ["In", "2h", 0.5, 0.5, 0.3053], ["In", "4i", 0, 0.5, 0.1181]], "relaxed_in": "r²SCAN", "starting_structure": "a measured one from the Crystallography Open Database"}, "ground_state": {"method": "r²SCAN", "program": "dft", "energy_above_hull_meV_per_atom": 2, "magnetic_order": "none"}, "notes_on_the_results": {"notes": ["If it's really a metal, free electrons largely hide the infrared lines.", "A separate calculation of its harmonic spectrum, by frozen waves, found no imaginary mode at its own wavevectors."]}, "run_times": {"this_property": ["r²SCAN relaxation in a fixed cell, 5 runs (11 atoms, 324 k-points): from 7 s (2 steps) to 23 s (5 steps) on 16 vCPUs, summing to 73 s.", "r²SCAN DFPT Γ-point phonons with their ground state, 3 runs (11 atoms, 324 k-points): 12 to 17 min each on 16 vCPUs, summing to 46 min.", "Together these used 13 vCPU-hours."]}}